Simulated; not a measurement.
{"formula": "NiSi2", "space_group": "Cmce", "property": "surface energy and work function", "of": {"face": "(1 1 0)", "termination": "Si, with Ni at 0.16 Å beneath it as cut"}, "method": {"name": "r²SCAN on a slab", "program": "dft", "known_error": "In our r²SCAN tests, work functions were 0.2 eV too low on average and up to 0.7 (37 faces of 16 crystals), and five elements' mean surface energies within 21% of measurement; compounds' are untested."}, "notes": ["The slab has no spin, so any moment that Ni would take up at the face is left out.", "The surface stress is rough: in our test on one face of a metal, it went from 0.8 to 1.9 N/m with the mesh and the thickness.", "The cut breaks 25.4 Ni–Si (2.32 to 2.41 Å) and 6.4 Si–Si (2.63 Å) bonds per nm², for the two new faces together.", "The slab is bare and stoichiometric. A learned potential (PET-OMat) chose its cut and starting positions, from which r²SCAN relaxed it. A reconstruction may have been missed, and no other thickness was tried."], "values": {"surface_energy_J_per_m2": 1.19, "work_function_eV": 4.87, "tensile_surface_stress_averaged_over_directions_N_per_m": 2.5, "outer_atoms_move_out_from_slab_middle_A": {"Si": 0.03}}, "measured": ["Measured on NiSi2 (Fm-3m): work function 5.03 eV."], "structure": {"cell": {"a": 10.132, "b": 5.471, "c": 5.469}, "sites": [["Ni", "8d", 0.1206, 0, 0], ["Si", "8e", 0.25, 0.2435, 0.25], ["Si", "8f", 0, 0.1545, 0.344]], "relaxed_in": "r²SCAN", "starting_structure": "a calculated one from the Alexandria database", "slab": {"atoms": 36, "thickness_A": 14.4, "surface_cell": {"a": 5.47, "b": 5.76, "gamma": 90.0}}}, "ground_state": {"method": "r²SCAN", "program": "dft", "energy_above_hull_meV_per_atom": 76, "magnetic_order": "none"}, "notes_on_the_results": {"notes": ["The remaining notes are on the crystal's structure and ground state.", "The crystal lies 76 meV per atom above another structure of this formula, a measured one (COD 1537763) in space group Fm-3m."]}, "run_times": {"this_property": ["The learned potential PET-OMat, first guess at the structure, which DFT may not use (12 atoms): 9 s on 4 vCPUs (Intel Xeon).", "The learned potential PET-OMat, screening and relaxations of candidate slabs, 4 runs (at most 112 atoms): from 45 s (1 face) to 4.0 min (14 faces) on 16 vCPUs, summing to 6.6 min.", "r²SCAN relaxation in a fixed cell, 5 runs (cell with vacuum, 5 steps): from 29 s (24 atoms, 49 k-points) to 64 s (48 atoms, 28 k-points) on 16 vCPUs (AMD EPYC), summing to 3.5 min.", "r²SCAN single point, 10 runs: from 12 s (12 atoms, 1,200 k-points) to 2.0 min (48 atoms, 60 k-points, cell with vacuum) on 16 vCPUs (AMD EPYC), summing to 7.0 min.", "Together these used 4.6 vCPU-hours.", "These runs were for 5 cuts of its faces together."]}}